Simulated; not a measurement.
{"step": "Mo(cyclo[C(CH2)CHCHCHCHCH])(PhMe)* → Mo(PhMe)* + cyclo[C(CH2)CHCHCHCHCH]*", "covered_by": "O*, 16 in the cell, or 9.1 a nm²", "abbreviations": {"PhMe": "toluene, C7H8"}, "face": "Mo(110)", "about": "Part of a network of reactions for the thermal atomic layer deposition of Mo on itself. The slab was cut from the crystal at rev-vdW-DF2's lattice (a = 3.149 Å), and is 6.7 Å thick, with its lowest 50% of atoms held. In rev-vdW-DF2's tests of this slab with Cl, CO and an adatom, a finer k-mesh than the energies' moved an energy of adsorption by up to 0.03 eV (1.5%), a wider cell (where the site was the same) by 0.02 eV (0.8%), and more held layers by 0.02 eV (0.9%), where the percentages are of those energies' mean size. ", "method": "Plane-wave PAW DFT in our DFT code. rev-vdW-DF2 made the structures and vibrations, from starts that learned potentials proposed, and r²SCAN+rVV10, optB88-vdW and RPBE are single points on those structures. optB88-vdW is close kin to rev-vdW-DF2, so their agreement shows little. RPBE has no dispersion, so it binds large fragments too weakly, to the slab and to each other. A star marks what is adsorbed. Energies are electronic, with no zero-point energy unless they say so. PET-MAD ran with D3 dispersion. The slab is Mo100, with its lowest 50 atoms held, in a cell of 1.75 nm² by 25 Å, with a dipole correction. Its k-mesh is 2×2 shifted for structures and 3×3 for energies, which are extrapolated from a Gaussian smearing of 0.2 eV. Each energy had a search for lower electronic states. rev-vdW-DF2's also tested for a magnet, and the other methods have spin only where it found one. In a bond or a structure the slab's atoms are marked (s) and the layer's (l), and z is from the slab's highest atom under the layer alone. Atoms count as bonded within 1.22 times the sum of their covalent radii plus 0.1 Å, and hollows of different stacking aren't told apart. Wavenumbers are with the slab held still, so by the reduced mass the stretch of a bond to one of its atoms is too low, by up to about half where that atom is much the lighter. The layer is held still too, so the stretch of a heavy atom's bond to one of its light atoms can be several times too low. The layer's copies are spectators, and whatever the equation names is added to them. Every structure has that same count, which stay whole on the slab but are arranged anew, and its energy is taken against the layer alone, as its own search arranged it, which needn't be the lowest way. What is added can squeeze the spectators into the rest of a small cell, which can cost more than on a wide face at this coverage. Only a metal atom that is added, bare or in a complex, may bond to spectators, and not if one of its ligands is their like. Any other bond to one counts as another species, and so as another step. Whether such a layer would form, or last at a process's temperature, isn't tested here. Each reactant and product is at its lowest found, in a cell of its own with the whole layer.", "the_layer_alone_in_rev-vdW-DF2": {"copies_by_their_bonds": {"O to 3 Mo": 15, "O to 4 Mo": 1}}, "search": "The learned potential PET-MAD began 32 scans, tried tops in 80 further arrangements of the spectators, and refined the lowest. A further search put DFT's top on the clean face among the spectators. Another search began from a low pose of Mo(cyclo[C(CH2)CHCHCHCHCH])(PhMe)* that DFT had relaxed. DFT tried only the lowest few paths, and a lower one may exist. Moves between sites, of the spectators too, are taken to be faster than the step.", "known_errors": ["Against 15 barriers of small molecules on Ru, Rh, Ir and NiAl, derived from measurements (three are those of functionals that match molecular beams, one of them RPBE), the mean absolute error was 0.41 eV (46% of the mean size) in rev-vdW-DF2, 0.50 (55%) in r²SCAN+rVV10, 0.35 (39%) in optB88-vdW and 0.16 (18%) in RPBE. On average rev-vdW-DF2 put the 7 from the gas 0.56 eV (77%) too low, the 5 splittings on the surface 0.29 eV (31%) too low and the 3 recombinations 0.28 eV (22%) too high. In rev-vdW-DF2, 29 differences between them of over 0.2 eV (0.87 on average) were 58% off, and 86% had the right sign. So rev-vdW-DF2 missed our pass mark (0.2 eV and 25%, with differences under 50% off and 85% right in sign). RPBE met it. Trends between faces are barely tested. No measured case had a halogen, a precursor or a large ligand, or was on Mo or a silicide.", "In all 26 whole reactions that were checked against tabulated enthalpies (of metal halides, carbonyls and RuO₄), all four methods put the way from the gaseous precursor to the film too far uphill, by a mean 1.6 to 1.9 eV a molecule (47% to 57% of the mean size). Their spread doesn't show this error, and how it's shared among the steps is unknown.", "That check is of clean faces. Among spectators only two values were checked, water's binding among O on Ru and CO's barrier to burning among O on Rh (with 0.44 of a layer, against the measured 0.5), and the mean absolute error was 0.18 eV (20% of the mean size) in rev-vdW-DF2, 0.33 (37%) in r²SCAN+rVV10, 0.18 (21%) in optB88-vdW and 0.27 (30%) in RPBE. These are too few for a pass.", "A lower arrangement may exist. A fragment that is no step's reactant has seldom had such a start.", "Of 161 random states and tops on covered faces, a search twice as long from another seed found one lower by over 0.1 eV for 29 (18%), by 1.12 eV at most, and only a higher one for 25. It found one for 1 of the 2 that had none.", "In 14 random cases with no spin in the narrower cells, VASP's r²SCAN+rVV10 gave the saddles' heights over their two ends within 0.008 eV of this program's on average (1.0% of their mean size), and 0.04 eV at worst."], "outcome": "The top is a saddle that was converged on DFT's forces, with a negative curvature along its mode. DFT relaxations from its two sides gave the structures before and after it. Those could stop at 0.05 eV/Å, so either may be a shelf and no true minimum. The saddle's mode hardly changes the reacting Mo–C distance, so it's mainly another motion, such as a turn, a slide or an approach to the slab.", "top_above_the_reactants_eV": {"covered": {"rev-vdW-DF2": 0.39, "r²SCAN+rVV10": 0.46, "optB88-vdW": 0.37, "RPBE": 0.24, "range": "0.22 eV, 60% of their mean size (0.09 eV without RPBE)"}, "clean": {"rev-vdW-DF2": 0.59, "r²SCAN+rVV10": 0.66, "optB88-vdW": 0.5, "RPBE": 0.52}}, "top_above_the_products_eV": {"covered": {"rev-vdW-DF2": 1.25, "r²SCAN+rVV10": 1.27, "optB88-vdW": 1.24, "RPBE": 1.24, "range": "0.03 eV, 2% of their mean size (0.03 eV without RPBE)"}, "clean": {"rev-vdW-DF2": 1.11, "r²SCAN+rVV10": 1.2, "optB88-vdW": 1.14, "RPBE": 1.26}}, "reaction_energy_eV": {"covered": {"rev-vdW-DF2": -0.86, "r²SCAN+rVV10": -0.81, "optB88-vdW": -0.87, "RPBE": -1.0, "range": "0.19 eV, 21% of their mean size (0.06 eV without RPBE)", "signs": "agree"}, "clean": {"rev-vdW-DF2": -0.53, "r²SCAN+rVV10": -0.54, "optB88-vdW": -0.63, "RPBE": -0.74}}, "rise_of_the_top_from_the_clean_face_eV": {"rev-vdW-DF2": 2.11, "r²SCAN+rVV10": 2.29, "optB88-vdW": 1.83, "RPBE": 1.81, "range": "0.48 eV, 24% of their mean size (0.46 eV without RPBE)", "signs": "agree"}, "rates": {"about": "By transition-state theory, at kT/h over the highest in free energy of the top and the two sides, with no tunnelling, diffusion or count of equivalent paths. Where two fragments meet, a constant is per site, and is to be multiplied by both coverages. The adsorbate's atoms vibrate harmonically on a rigid slab, with imaginary modes and those under 50 cm⁻¹ raised to that, which understates the entropy of what is loosely bound. They leave out the layer's own vibrations and the entropy of its arrangements.", "°C": [200, 300, 400], "forward": {"rev-vdW-DF2_zero_point_change_to_the_top_eV": -0.06, "rev-vdW-DF2_prefactor_over_the_top_at_300_°C_per_s": "3.2e+12", "log10_rate_constant_per_s": {"rev-vdW-DF2": [8.9, 9.6, 10.0], "r²SCAN+rVV10": [8.2, 9.0, 9.5], "optB88-vdW": [9.1, 9.8, 10.2], "RPBE": [10.5, 10.9, 11.1], "range": [2.3, 1.9, 1.6], "range_without_RPBE": [0.9, 0.8, 0.7]}}, "backward": {"rev-vdW-DF2_zero_point_change_to_the_top_eV": -0.08, "rev-vdW-DF2_prefactor_over_the_top_at_300_°C_per_s": "7.1e+12", "log10_rate_constant_per_s": {"rev-vdW-DF2": [0.4, 2.6, 4.2], "r²SCAN+rVV10": [0.1, 2.4, 4.0], "optB88-vdW": [0.5, 2.7, 4.2], "RPBE": [0.4, 2.6, 4.2], "range": [0.4, 0.3, 0.2], "range_without_RPBE": [0.4, 0.3, 0.2]}}}, "in_rev-vdW-DF2": {"apart": {"Mo(cyclo[C(CH2)CHCHCHCHCH])(PhMe)*": "Mo to 4 Mo; C to 2 Mo (×2); C to 1 Mo (×5)", "Mo(PhMe)*": "Mo to 4 Mo; Mo to a spectator's O (×2)", "cyclo[C(CH2)CHCHCHCHCH]*": "C to 2 Mo (×3); C to 1 Mo (×4)"}, "along_the_path": {"before": {"eV_against_the_top_on_the_structures_mesh": -0.4, "parting_Mo1–C10_Å": 2.38, "bonded": "Mo to 4 Mo; C to 1 Mo (×3); C to 2 Mo (×4)"}, "top": {"eV_against_the_top_on_the_structures_mesh": 0.0, "parting_Mo1–C10_Å": 2.7, "bonded": "Mo to 4 Mo; C to 1 Mo (×5); C to 2 Mo (×2); Mo to a spectator's O"}, "after": {"eV_against_the_top_on_the_structures_mesh": -0.46, "parting_Mo1–C10_Å": 3.65, "bonded": "Mo to 3 Mo; C to 2 Mo (×4); C to 1 Mo (×3); Mo to a spectator's O"}}, "at_the_top": {"bonds_to_the_slab_Å": {"Mo1–Mo(s)": [2.51, 3.1, 3.27, 3.46], "C2–Mo(s)": [2.24], "C5–Mo(s)": [2.47], "C6–Mo(s)": [2.26], "C8–Mo(s)": [2.4, 2.42], "C10–Mo(s)": [2.37, 2.5], "C12–Mo(s)": [2.32], "C14–Mo(s)": [2.32]}, "own_bonds_Å": {"C2–C5": 1.46, "C5–C6": 1.46, "C6–C8": 1.45, "Mo1–C10": 2.7, "C8–C10": 1.5, "Mo1–H11": 2.04, "C10–C12": 1.46, "C5–C14": 1.43, "C12–C14": 1.45, "Mo1–C20": 2.35, "C16–C20": 1.5, "Mo1–C21": 2.34, "C20–C21": 1.41, "Mo1–C23": 2.3, "C21–C23": 1.44, "Mo1–C25": 2.32, "C23–C25": 1.41, "Mo1–C27": 2.29, "C25–C27": 1.42, "Mo1–C29": 2.26, "C20–C29": 1.43, "C27–C29": 1.42}, "bader_charge_e": -0.4, "bader_charges_e": {"Mo1": 0.92, "C2": -0.28, "C5": -0.1, "C6": -0.2, "C8": -0.23, "C10": -0.31, "C12": -0.2, "C14": -0.2, "C16": 0.04, "C20": -0.06, "C21": -0.13, "C23": -0.14, "C25": -0.1, "C27": -0.11, "C29": -0.15}, "work_function_eV": {"the_layer_alone": 5.62, "with_it": 4.49}, "wavenumbers_cm-1": "19 61 69 76 97 117 137 146 156 186 203 274 288 303 321 331 340 350 354 388 401 405 464 478 493 513 540 566 597 605 612 689 735 756 773 797 803 823 850 862 869 887 898 918 937 956 959 969 974 1003 1014 1038 1042 1087 1119 1127 1139 1178 1189 1194 1268 1283 1292 1344 1360 1366 1367 1376 1391 1418 1426 1430 1437 1462 1495 2600 2938 2943 2992 3004 3011 3034 3038 3042 3056 3081 3091 3099 3117 3151", "to_the_nearest_spectators_Å": ["Mo1–O(l) 2.35", "H30–O(l) 2.31", "H28–O(l) 2.34"], "structure_Å": "Mo1 0.00 0.00 2.12; C2 -0.04 7.09 2.07; H3 0.88 7.46 2.51; H4 -0.93 7.61 2.46; C5 -0.16 5.63 2.01; C6 -1.46 4.97 2.02; H7 -2.29 5.50 2.50; C8 -1.57 3.53 1.91; H9 -2.43 3.08 2.41; C10 -0.34 2.67 1.92; H11 -0.50 1.89 2.72; C12 0.95 3.37 1.97; H13 1.80 2.86 2.43; C14 1.01 4.82 1.98; H15 1.95 5.27 2.31; C16 -2.24 -1.37 4.38; H17 -2.87 -0.49 4.56; H18 -2.66 -1.94 3.54; H19 -2.27 -2.01 5.27; C20 -0.82 -0.97 4.09; C21 -0.32 0.31 4.41; H22 -0.98 1.03 4.90; C23 1.02 0.69 4.06; H24 1.37 1.70 4.30; C25 1.90 -0.23 3.44; H26 2.93 0.04 3.20; C27 1.40 -1.52 3.11; H28 2.04 -2.24 2.62; C29 0.05 -1.87 3.39; H30 -0.34 -2.83 3.05; Mo(s) -0.52 -0.50 -0.29; Mo(s) -1.48 2.20 -0.10; Mo(s) 2.09 -0.25 -0.16; Mo(s) 1.15 2.19 -0.03; Mo(s) -0.49 7.44 -0.10; Mo(s) 0.45 4.90 -0.27; Mo(s) -2.33 4.69 -0.05; O(l) -1.81 -1.15 1.16; O(l) -0.94 -3.88 1.08; O(l) 3.41 -1.20 1.04"}}, "notes": ["Mo(cyclo[C(CH2)CHCHCHCHCH])(PhMe)* is bound differently on the clean face (Mo to 4 Mo; C to 3 Mo; C to 1 Mo (×6); C to 2 Mo (×6)), so the two faces' values are of unlike states.", "Mo(PhMe)* is bound differently on the clean face (Mo to 4 Mo; C to 1 Mo (×4); C to 2 Mo (×2)), so the two faces' values are of unlike states.", "Some of the clean face's values are from a cell of another width.", "The two faces' tops are bound in unlike ways, so their difference includes a change of path."], "doubts": ["Some of these results are doubtful; see the notes after them."], "notes_on_the_results": {"doubts": ["Mo(cyclo[C(CH2)CHCHCHCHCH])(PhMe)* on the clean face has a ring that lies on the slab, and holds its Mo by only one carbon, so it's well on the way to splitting.", "Mo(PhMe)* on the clean face has a ring that lies on the slab, and holds its Mo by only one carbon, so it's well on the way to splitting.", "On a rigid slab the saddle has no imaginary mode, so its lowest one is left out of the rates."]}, "run_times": ["a search for a fragment's layers with the learned potential PET-MAD (137 atoms): 3,365 s on 16 vCPUs (AMD EPYC).", "anneals by molecular dynamics, and relaxations with a learned potential, and not DFT (116 atoms): 121 s on one shared H100.", "relaxations with a learned potential, and not DFT (116 atoms): 2 s on one shared H100.", "rev-vdW-DF2 relaxation of a slab in our DFT code, 4 runs (116 atoms): 97 to 156 s each on 16 vCPUs (AMD EPYC).", "rev-vdW-DF2 single point on a slab in our DFT code, with a search for lower electronic states, 3 runs (116 atoms): 46 to 705 s each on 16 vCPUs (AMD EPYC).", "a search for a fragment's poses with the learned potential PET-MAD (130 atoms): 1,524 s on 16 vCPUs (AMD EPYC).", "a search for a step's saddles with the learned potential PET-MAD, 4 runs (130 to 146 atoms): 1,452 to 5,118 s each on 16 vCPUs (AMD EPYC, Intel Xeon).", "a search for a fragment's poses among spectators with the learned potential PET-MAD (146 atoms): 1,293 s on 16 vCPUs (AMD EPYC).", "rev-vdW-DF2 search for a saddle and its ends in our DFT code, with the learned potential PET-MAD choosing the steps, 2 runs (146 atoms): 4,678 to 18,660 s each on 16 vCPUs (Intel Xeon).", "r²SCAN+rVV10 single point on a slab in our DFT code, with a search for lower electronic states, 2 runs (116 to 146 atoms): 307 to 399 s each on 16 vCPUs (AMD EPYC).", "optB88-vdW single point on a slab in our DFT code, with a search for lower electronic states, 2 runs (116 to 146 atoms): 96 to 113 s each on 16 vCPUs (AMD EPYC).", "RPBE single point on a slab in our DFT code, with a search for lower electronic states, 2 runs (116 to 146 atoms): 96 to 106 s each on 16 vCPUs (AMD EPYC).", "a run of our DFT code that needed more memory (146 atoms): 423 s on 16 vCPUs (Intel Xeon).", "rev-vdW-DF2 single point on a slab in our DFT code, with a search for lower electronic states (146 atoms): 796 s on 32 vCPUs (Intel Xeon).", "rev-vdW-DF2 force constants of an adsorbate by finite differences in our DFT code, 5 runs (146 atoms): 1,353 to 2,114 s each on 16 vCPUs (AMD EPYC)."]}